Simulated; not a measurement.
{"formula": "C8H12Cu2O8P2", "space_group": "P2_1/c", "property": "refractive index and optical absorption", "method": {"name": "r²SCAN+rVV10 by independent particles, moved to HSE06's gap, without excitons, local fields, phonons or spin–orbit coupling", "program": "dft", "known_error": "We have no test on magnets, and in our tests on 54 other crystals with direct gaps over 1.2 eV, it missed the refractive index measured below the gap by 3% on average."}, "notes": ["The onsets share the error of HSE06's gap. In our tests on nine magnetic oxides of copper, HSE06's gap was always wider than the measured one, by 1.4 eV on average.", "Coordinates of k are in the reciprocal axes of the conventional cell.", "The remaining notes are on the crystal's structure and ground state.", "r²SCAN binds monovalent Cu in oxides too weakly against divalent Cu and the metal, by about 0.1 eV for each Cu atom in our test against measurement. So it makes Cu₂O unstable against CuO and Cu, though the real one is stable.", "Without a U, the gap in r²SCAN+rVV10 of a compound with moments on an open d shell can be several times too narrow.", "r²SCAN+rVV10 can choose the wrong magnetic order, or give one to a crystal that really has none."], "caution": "Some of these results are doubtful; see the notes after them.", "values": {"refractive_index_at_long_wavelengths": 1.74, "electronic_permittivity": 3.04, "refractive_index_at_589_nm": 1.79, "refractive_index_at_589_nm_by_polarisation": {"at 31° from c": 1.68, "along b": 1.82, "at 28° from a": 1.86}, "birefringence_at_long_wavelengths": 0.165, "birefringence_at_589_nm": 0.185, "abbe_number": 20, "onset_of_direct_absorption_at_1_per_μm_eV": 3.05, "onset_above_band_gap_eV": 0.05, "onset_of_direct_absorption_at_10_per_μm_eV": 5.52, "direct_absorption_at_589_nm_per_μm": 0, "efficiency_of_an_ideal_solar_cell_0.5_μm_thick_by_direct_absorption_percent": 3.9}, "structure": {"cell": {"a": 10.708, "b": 7.489, "c": 7.328, "beta": 93.03}, "sites": [["Cu", "4e", 0.0349, 0.1884, 0.0663], ["H", "4e", 0.1786, 0.0739, 0.3057], ["H", "4e", 0.1728, 0.5604, 0.6412], ["H", "4e", 0.3052, 0.0644, 0.8515], ["H", "4e", 0.3149, 0.6697, 0.3324], ["H", "4e", 0.3779, 0.2596, 0.5984], ["H", "4e", 0.4523, 0.6984, 0.6141], ["C", "4e", 0.3029, 0.5462, 0.2536], ["C", "4e", 0.4033, 0.5238, 0.1205], ["C", "4e", 0.4313, 0.1457, 0.5545], ["C", "4e", 0.4728, 0.6691, 0.0636], ["P", "4e", 0.1444, 0.5462, 0.1563], ["O", "4e", 0.0598, 0.506, 0.3146], ["O", "4e", 0.1193, 0.7281, 0.0645], ["O", "4e", 0.1318, 0.1046, 0.5138], ["O", "4e", 0.1884, 0.0663, 0.1718]], "relaxed_in": "r²SCAN+rVV10", "starting_structure": "a measured one from the Crystallography Open Database"}, "ground_state": {"method": "r²SCAN+rVV10", "program": "dft", "energy_above_hull_meV_per_atom": 118, "magnetic_order": "ferrimagnetic", "kind_of_order_is_decided_in_this_method": false}, "notes_on_the_results": {"notes": ["Every transition is moved up by 1.61 eV, which makes the least direct gap 3.03 eV, as in HSE06. The band gap in HSE06 is 3.00 eV, and without a phonon or the flip of a spin nothing is absorbed between the two.", "The transition across r²SCAN+rVV10's least direct gap, at the zone-boundary point k = (0.5, 0, 0), is weak: its Kane energy 2|p|²/m is 0.08 eV, as a mean over polarisations. The first transition at that point whose mean Kane energy is 1 eV or more lies 2.75 eV higher.", "Some polarisation reaches 1 per μm at 3.03 eV, and at 3.17 eV all of them do, a spread of 0.13 eV. The first polarisation lies perpendicular to the bc plane and the last at 14° from c, 89° apart.", "Up to 10 eV, the mean ε₂, smoothed by 0.1 eV, has peaks of 0.65 at 3.3 eV and 4.3 at 6.6 eV.", "Sunlight (AM1.5G) offers 1.9 mA/cm² above the band gap of 3.00 eV, of which a film 500 nm thick on a mirror, with no reflection at its front, absorbs 1.6. With only the radiative loss of a perfect absorber with that gap, a film's efficiency would be 3.9%. That is as uncertain as the absorption near the edge.", "The shift exceeds the gap that it corrects, so the strength of the absorption near the edge is uncertain. Where that absorption is strong, the index is uncertain too, even at long wavelengths. In a magnet one shift for all transitions is crude, and those within an ion's own shell, which colour many such crystals, are missing. Local fields, which are strong in a molecule or a molecular ion, would lower the index most along its bonds, and can halve the birefringence, though they hardly changed a carbonate's.", "The remaining notes are on the crystal's structure and ground state.", "The magnetic order is undecided, since the lowest states are too close to rank with confidence.", "The gap depends on the order: in r²SCAN+rVV10 and on the same k-points, another state, with opposed spins and no net moment, has a gap that is 0.07 eV wider."]}, "run_times": {"this_property": ["HSE06 single point with band energies (64 atoms, 12 k-points, bands at 6 k-points, spin-polarised): 2.5 min on 16 vCPUs (AMD EPYC).", "r²SCAN+rVV10 single point with independent-particle optics (64 atoms, 72 k-points, 288 bands, k·p interpolation between the k-points, spin-polarised): 7.1 min on 16 vCPUs (AMD EPYC).", "r²SCAN+rVV10 single point with independent-particle optics (64 atoms, 72 k-points, 1 k-point for the optics, 76 empty bands, spin-polarised): 5.2 min on 16 vCPUs (AMD EPYC).", "Together these used 4.0 vCPU-hours."]}}